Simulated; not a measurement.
{"formula": "Ba3P2O2S6", "space_group": "P-3m1", "property": "lattice thermal conductivity", "of": {"temperature_K": 300}, "method": {"name": "harmonic phonons by finite displacements in r²SCAN+rVV10", "program": "Our DFT code for the forces and phonopy 4.13 for the interpolation, with our own scripts for the force constants and sums", "known_error": "In our tests of r²SCAN, 11 of 136 crystals with a measured structure had an imaginary mode, and in 7 crystals whose lowest mode was at 20i to 73i cm⁻¹, VASP's lay within 9 cm⁻¹ of it."}, "notes": ["The remaining notes are on the crystal's structure and ground state.", "The gap in r²SCAN+rVV10 is typically 20 to 30% too narrow, by our tests."], "caution": "Some of these results are doubtful; see the notes after them.", "values": {"conductivity_W_per_m_K": null}, "structure": {"cell": {"a": 6.813, "c": 7.811}, "sites": [["Ba", "1a", 0, 0, 0], ["Ba", "2d", "1/3", "2/3", 0.3386], ["P", "2d", "1/3", "2/3", 0.8087], ["O", "2d", "1/3", "2/3", 0.003], ["S", "6i", 0.1748, 0.8252, 0.7011]], "relaxed_in": "r²SCAN+rVV10", "starting_structure": "a calculated one, made by putting other elements into a structure from the Materials Project or the Crystallography Open Database and relaxing it with the learned potential PET-OMat"}, "ground_state": {"method": "r²SCAN+rVV10", "program": "our DFT code", "energy_above_hull_meV_per_atom": 42, "magnetic_order": "none"}, "notes_on_the_results": {"notes": ["No conductivity was calculated, since the Boltzmann equation needs every phonon to be real.", "There are imaginary modes at 4 of the 4 wavevectors that were calculated. The lowest calculated mode is 51i cm⁻¹ at L. It has 58% of its kinetic energy on Ba, 22% on S and 17% on O. O moves furthest. So the crystal would distort at 0 K, unless zero-point motion prevents it. Heat can make such a structure stable, which harmonic phonons can't show."]}, "run_times": {"this_property": ["Our DFT code, r²SCAN+rVV10 single point (13 atoms, 144 k-points): 17 s on 4 vCPUs (AMD EPYC).", "Our DFT code, r²SCAN+rVV10 single point, 44 runs: from 10 s (13 atoms, 144 k-points) to 37 s (26 atoms, 72 k-points) on 16 vCPUs, summing to 16 min.", "Our DFT code, r²SCAN DFPT permittivity and Born charges with their ground state (13 atoms, 4×4×4 k-mesh, further k-points of its own for the field's response): 27 s on 16 vCPUs (AMD EPYC).", "phonopy, phonon spectrum and thermal properties from given force constants (13 atoms): 3 s on 4 vCPUs (AMD EPYC).", "phonopy, phonon density of states from given force constants (13 atoms): 2 s on 4 vCPUs (AMD EPYC).", "Together these used 4.5 vCPU-hours."]}}